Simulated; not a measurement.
{"formula": "CaAu4ZnGa2", "space_group": "R-3m", "property": "Mössbauer parameters", "of": {"nucleus": "197Au"}, "method": {"name": "r²SCAN", "program": "dft", "known_error": "Those of linear gold(I) were 11 to 38% too small, and those of square-planar gold(III) up to 1.9 mm/s off, most of all where the measured one is near zero."}, "notes": ["Spin–orbit coupling is left out, which can move the gradients at and beside Au. In our tests it moved some heavy elements' by next to nothing, and Bi's in Bi₂Se₃ by over half.", "The line was fitted to shifts from −1.47 to +2.45 mm/s, so one outside that range may be further off."], "structure": {"cell": {"a": 4.422, "c": 26.846}, "sites": [["Ca", "3a", 0, 0, 0], ["Au", "6c", 0, 0, 0.1379], ["Au", "6c", 0, 0, 0.4012], ["Zn", "3b", 0, 0, 0.5], ["Ga", "6c", 0, 0, 0.251]], "relaxed_in": "r²SCAN", "starting_structure": "a calculated one from the Alexandria database"}, "values": {"sites": {"Au1": {"isomer_shift_mm_per_s": null, "quadrupole_splitting_mm_per_s": 0.46, "Vzz_1e21_V_per_m2": 4.37, "asymmetry": 0, "Vzz_axis": "along c"}, "Au2": {"isomer_shift_mm_per_s": null, "quadrupole_splitting_mm_per_s": 1.35, "Vzz_1e21_V_per_m2": 12.7, "asymmetry": 0, "Vzz_axis": "along c (towards a neighbouring Zn)"}}}, "ground_state": {"method": "r²SCAN", "program": "dft", "energy_above_hull_meV_per_atom": 74, "magnetic_order": "none"}, "notes_on_the_results": {"notes": ["The parameters are for atoms at rest. Velocities are for the γ ray of 77.3 keV. The splitting has the sign of eQVzz, for the ground level's tabulated quadrupole moment Q of +547 mb (Stone, IAEA, INDC(NDS)-0833, 2021). A site's number counts its element's sites in the structure's order.", "At Au1 the isomer shift comes out as +1.67 mm/s.", "At Au2 the isomer shift comes out as +5.26 mm/s.", "By Löwdin's projections in the DFT code, Au1's d orbitals hold 9.72 electrons, and dxy + dx²−y² − (dxz + dyz)/2 − dz² is 0.00, with z along the axis of Vzz; Au2's d orbitals hold 9.64 electrons, and dxy + dx²−y² − (dxz + dyz)/2 − dz² is −0.06, with z along the axis of Vzz. These counts move charge from anions to cations, so they compare only between sites with like neighbours, and to about 0.03 electron. A positive imbalance makes Vzz more positive, but uneven p orbitals, which aren't counted, often outweigh it.", "The isomer shift is against a source in Pt, from the density at the nucleus by a straight line that is fitted to the measured shifts of 12 sites. It misses those by nearly a fifth of their range, so the shift isn't given as a value."]}, "run_times": {"this_property": ["r²SCAN single point with electric field gradients (8 atoms, 2,700 k-points): 57 s on 4 vCPUs (Intel Xeon).", "r²SCAN single point with electric field gradients on a coarser k-mesh as a check (8 atoms, 1,350 k-points): 42 s on 4 vCPUs (Intel Xeon).", "r²SCAN single point (8 atoms, 722 k-points): 31 s on 4 vCPUs (AMD EPYC).", "Together these used 8.7 vCPU-minutes."]}}